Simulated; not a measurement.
{"formula": "Ba5Pd6", "space_group": "Cmmm", "property": "optical response and colour of a metal", "method": {"name": "r²SCAN", "program": "dft", "known_error": "In our tests on 21 metals, its reflectance near 633 nm missed the measured one by 4 percentage points in the median, but by 19 to 28 in copper, TiN and AuAl₂, and in an earlier test by 38 in VN."}, "notes": ["The spectrum is that of independent particles, without local fields or spin–orbit coupling. The free electrons' damping isn't calculated, but taken as 0.1 eV. The transitions between bands are smeared by 0.1 eV, and their lifetimes, which would smooth peaks and dips, are left out.", "A reflectance is a flat surface's at normal incidence, and the colour is that of its mirror reflection in daylight. They and ε are means over polarisations. The film is free-standing and has that mean ε, and the sunlight is AM1.5G. The sphere is far smaller than the wavelength, and a value for a range is a mean over photon energy. The dip is the lowest clear local minimum from 390 to 750 nm, and its place is only rough.", "The lowest plasmon is taken as the first energy at which ε₁ rises through zero with an ε₂ under 2, or under 5 if that zero is sharp. The strongest peak of energy loss can lie far higher."], "values": {"unscreened_plasma_energy_of_free_electrons_eV": 1.72, "least_unscreened_plasma_energy_over_polarisations_eV": 1.34, "polarisation_of_plasmon_and_onset": "along a", "lowest_plasmon_eV": 6.12, "interband_onset_eV": null, "reflectance_percent": {"450 nm": 40, "550 nm": 41, "633 nm": 42, "650 nm": 42}, "permittivity_at_633_nm": {"ε1": 3.0, "ε2": 11}, "dip_in_reflectance": {"wavelength_nm": 490, "reflectance_percent": 39}, "interband_ε2": {"0.5 eV": 35, "0.75 eV": 29, "1 eV": 23, "1.25 eV": 16, "1.5 eV": 14, "2 eV": 11, "3 eV": 12, "5 eV": 4.2}, "colour_CIELAB": {"L*": 70, "a*": 2, "b*": 1, "C*": 2}, "sunlight_absorbed_by_an_opaque_piece_percent": 54, "daylight_through_a_10_nm_film_percent": 38, "width_of_hyperbolic_range_eV": 0.0, "absorption_of_a_small_sphere_in_water_um2_per_um3": {"400 to 700 nm": 18, "700 to 1350 nm": 7.0}, "mean_interband_ε2_from_800_to_2500_nm": 23}, "structure": {"cell": {"a": 4.632, "b": 31.028, "c": 4.483}, "sites": [["Ba", "2a", 0, 0, 0], ["Ba", "4i", 0, 0.3871, 0], ["Ba", "4j", 0, 0.1971, 0.5], ["Pd", "4i", 0, 0.2758, 0], ["Pd", "4j", 0, 0.087, 0.5], ["Pd", "4j", 0, 0.4579, 0.5]], "relaxed_in": "r²SCAN", "starting_structure": "a calculated one from the Alexandria database"}, "ground_state": {"method": "r²SCAN", "program": "dft", "energy_above_hull_meV_per_atom": 38, "magnetic_order": "none"}, "notes_on_the_results": {"notes": ["The free electrons' plasma energy is 1.72 eV (2.3 along a, 1.3 along b and 1.3 along c). The plasmon is given for light polarised along a, where the crystal conducts best. That polarisation's ε₁ first rises through zero at 0.34 eV, but with an ε₂ of 68 that is too damped to count as a plasmon. The lowest zero that is sharp, or has little loss, is the plasmon at 6.12 eV. By axis, the lowest plasmons are: 6.12 eV (a zero at 0.34 eV is too damped) along a, 7.09 eV (a zero at 0.19 eV is too damped) along b and 7.97 eV (a zero at 0.18 eV is too damped) along c.", "For light polarised along a, the ε₂ of the transitions between bands is already over 1 at 0.3 eV, the lowest energy that is looked at, so no onset is given. A clear window, in which it stays under 1 just above the plasmon, is looked for only where the plasmon lies under 5 eV.", "At 633 nm, by axis, ε is −2.4 + 13i along a, 6.0 + 11i along b and 5.5 + 11i along c. Depending on the polarisation, it reflects 50% along a, 37% along b and 38% along c, a contrast of 13 points.", "The absorption of a small sphere of it in water has no strong, clear peak between 0.5 and 5 eV, but rises to 127 μm² per μm³ by 5 eV. The sphere's plasmon needs ε₁ near −3.5 and a small ε₂.", "From 6.13 eV to 8 eV, the highest that is looked at, ε₁ is negative for one polarisation and positive for another, and that is the widest of several such stretches. But to count as hyperbolic it has to be larger in size than ε₂ in both, and no such range is 0.05 eV wide. Within that stretch it comes nearest at 6.84 eV, where ε is 0.63 + 2.0i along a, −0.12 + 1.9i along b and −0.78 + 2.4i along c."]}, "run_times": {"this_property": ["r²SCAN single point with independent-particle optics (11 atoms, 196 k-points, 223 bands, k·p interpolation between the k-points): 4.1 min on 4 vCPUs (AMD EPYC)."]}}